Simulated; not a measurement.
{"formula": "Ca2Mg2GeSi", "space_group": "P4mm", "property": "point defect", "of": {"defect": "Ge vacancy"}, "method": {"name": "r²SCAN supercell at one k-point, searched from several starting structures in PBEsol, corrected for its size, and set against HSE06's band edges", "program": "VASP 6.6.1, with our DFT code for the band edges and the permittivity, and pydefect 0.10.1 for the correction", "known_error": "Seven anion vacancies' levels were 0.6 eV from measured ones on average; formation energies were 0.5 eV off for Schottky and Frenkel pairs, nearly all in halides, and a like calculation of neutral oxygen vacancies was 0.8 eV off."}, "notes": ["Charges from +4 to +2 were calculated, in a supercell of 48 atoms whose images lie 11.4 Å apart. There, at one mean-value k-point, away from Γ, VASP relaxed five defect structures with PBEsol, and then, with r²SCAN, the best at each charge that the defect held. A relaxation stops, often at its first step in the second functional, once it is predicted to gain under 4 meV more in the first or 8 meV in the second, and that gain is counted. One that runs out of steps may have up to 50 meV left. The size correction (after Kumagai and Oba) uses a static permittivity of 23 to 27 by axis, from our DFT code's perturbation theory with r²SCAN. That functional gives this crystal a direct gap of only 0.32 eV, so the permittivity is a rough one, from a coarse k-mesh that avoids the points of high symmetry."], "caution": "Some of these results are doubtful; see the notes after them.", "structure": {"cell": {"a": 4.391, "c": 7.295}, "sites": [["Ca", "1a", 0, 0, 0], ["Ca", "1b", 0.5, 0.5, 0.3086], ["Mg", "2c", 0.5, 0, 0.6554], ["Ge", "1a", 0, 0, 0.4214], ["Si", "1b", 0.5, 0.5, 0.8853]], "relaxed_in": "r²SCAN", "starting_structure": "a calculated one from the Open Quantum Materials Database"}, "values": {"host_band_gap_eV": 0.5, "stable_charges": [2, 1, 0], "further_charges_may_be_stable": true, "transition_levels": [{"charges": "+2/+1", "above_valence_band_eV": 0.45, "below_conduction_band_eV": 0.04, "kind": "shallow donor"}, {"charges": "+1/0", "above_valence_band_eV": 0.48, "below_conduction_band_eV": 0.01, "kind": "shallow donor"}], "formation_energy_with_fermi_level_at_valence_band_top_eV": {"+2": 0.81, "+1": 1.27, "0": 1.75}, "formation_energy_with_fermi_level_in_mid_gap_eV": 1.31, "growth_for_these_energies": {"favours_the_defect": "most", "chemical_potentials_from_elements_at_0_K_eV": {"Ge": -1.66}, "in_equilibrium_with": ["the phases into which the crystal would decompose, in its place", "solid CaMgGe from the Materials Project", "solid Ca₂Ge from the Materials Project", "solid CaMg₂ from the Materials Project"]}, "opposite_growth": {"chemical_potentials_from_elements_at_0_K_eV": {"Ge": -0.53}, "in_equilibrium_with": ["the phases into which the crystal would decompose, in its place", "solid CaMgGe from the Materials Project", "solid CaMgSi from the Materials Project", "solid CaSi₂ from the Materials Project", "solid Mg₂Si from the Materials Project"], "adds_to_formation_energy_eV": 1.12}}, "ground_state": {"method": "r²SCAN", "program": "our DFT code", "energy_above_hull_meV_per_atom": 24, "magnetic_order": "none"}, "notes_on_the_results": {"notes": ["Aligned by the mean electrostatic potential, HSE06's valence-band top lies 0.16 eV below r²SCAN's, and its conduction-band bottom 0.06 eV above r²SCAN's, whose gap is 0.28 eV with the supercell's settings. Unless it is said below, a deep level stays put while those edges move, so its depth changes by that edge's shift.", "The level (+2/+1) is shallow: no supercell had that charge, and a hydrogen-like model with a calculated band mass of 0.52 free-electron masses binds it by roughly 0.044 eV. The level (+1/0) is shallow: no supercell had that charge, and a hydrogen-like model with a calculated band mass of 0.52 free-electron masses binds it by roughly 0.011 eV.", "At a charge of +2, its 4 nearest Mg (at first 2.78 Å away) move about 0.05 Å outwards, and its 5 nearest Ca (at first 3.07 to 3.21 Å away) move about 0.15 Å outwards.", "These energies put the crystal 24 meV per atom above its competing phases of other formulas, which is within the functional's error, so it is taken as level with them, which narrows the chemical potentials' range or fixes them.", "No run was made at a charge of +1 and 0, so a deeper state there isn't ruled out. No run was made at a negative charge, since the search stops where PBEsol shows no level of the defect's own for more electrons, so such a state isn't ruled out.", "The remaining notes are on the crystal's structure and ground state.", "In r²SCAN, a gap as narrow as this crystal's is often half the real one, or less."]}, "run_times": {"this_property": ["Our DFT code, r²SCAN single point (6 atoms, 64 k-points): 7 s on 4 vCPUs (Intel Xeon).", "Our DFT code, HSE06 single point with band energies, 6 runs (6 atoms, 108 k-points): from 31 s (bands at 4 k-points) to 97 s (bands at 6 k-points) on 16 vCPUs, summing to 6.1 min.", "Our DFT code, r²SCAN single point with band energies (6 atoms, 128 k-points, bands at 4 k-points): 9 s on 4 vCPUs (Intel Xeon).", "Our DFT code, r²SCAN DFPT permittivity and Born charges with their ground state (6 atoms, 75 k-points): 3.2 min on 4 vCPUs (Intel Xeon).", "Our DFT code, r²SCAN DFPT Γ-point phonons with their ground state (6 atoms, 75 k-points): 10 min on 4 vCPUs (Intel Xeon).", "pydefect, finite-size charge corrections, 6 runs: 2 to 4 s each on 4 vCPUs (Intel Xeon), summing to 14 s.", "Its runs, timed or not, include those on the perfect crystal, and any on an element, but not those behind its hull of competing phases."]}}